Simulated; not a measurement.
{"material": "amorphous SiO₂/largely crystalline HfO₂ with an oxide layer of 50% In and 50% Nd", "family": "dipole layers between amorphous silica and largely crystalline hafnia", "design": {"dopant": "Nd", "codopant": "In", "share": 50}, "added_cations_1e14_per_cm2": {"In": 3.63, "Nd": 3.63}, "method": "Learned potentials made this structure. NEP89 quenched the two films, and PET-MAD relaxed them, and then, with every mass set to 25 u, melted the middle of the stack at 5000 K, held it at 3200 K for 4.5 ps, cooled it to 1400 K in 9 ps and then to 100 K, and relaxed it. r²SCAN in our DFT code at 500 eV (PAW, Γ point, dipole correction) then relaxed it for up to 12 steps, towards 0.12 eV/Å. Atoms tagged 0 stayed where the potentials put them, and those tagged 2 moved as one body. The undoped stacks' and crystalline oxides' values were calculated beforehand in our DFT code, with the same PAW files. A threshold shift is the vacuum step of a blank, which is the same stack with a layer of HfO₂, less this stack's. The learned potential is poor for open 4f shells, so it melted La in place of Nd, and only the DFT relaxation tells the two apart. There Nd is trivalent, with its 4f electrons held in the core, so their levels are left out of the gap.", "check_against_measurements": "This method missed its check: for six elements, differences between mean shifts were 0.32 V off, where 0.25 was allowed and predicting no change gives 0.44. That supports a large change's direction, and not its size. The other quantities are unchecked. No measured shift was compared for In. No measured shift was compared for Nd.", "limits": "There is no silicon channel, gate metal or fixed charge, and the layer was put at the interface by hand. The potentials have no explicit long-range electrostatics. PET-MAD's energies favour large dipoles more than r²SCAN's do, so it probably exaggerates differences between layers. The slab's free faces can set its gap. The melt's height is fixed by an assumed volume for each oxide, which the added thickness mostly repeats.", "note": "This is one small glass. Its step scatters from glass to glass by 0.6 to 1.2 V, depending on the layer, so only the mean of many is a prediction. A state's shares are as our DFT code divides it among the atoms, and another division would give other shares.", "caution": "Some of these results are doubtful; see the notes after them.", "zero_of_the_shifts": "The blank only adds HfO₂ to HfO₂, which should shift nothing, yet its vacuum step lies 0.26 ± 0.05 V from that of the stack with no layer, for an unknown cause. So the zero of these shifts is unsure by about that much, and those from the blank were mostly more negative than the measured ones.", "threshold_shift_of_all_cells_V": {"mean": -0.443, "standard_error": 0.072, "cells": 127, "mean_from_the_stack_with_no_layer": -0.181}, "r2SCAN": {"vacuum_step_hafnia_less_silica_eV": 0.339, "slab_gap_eV": 2.729, "highest_filled_state_shares": {"O": 0.95, "Si": 0.0, "Hf": 0.05, "In": 0.0, "Nd": 0.0}, "lowest_empty_state_shares": {"O": 0.6, "Si": 0.03, "Hf": 0.07, "In": 0.25, "Nd": 0.05}, "threshold_shift_V": -1.365, "largest_force_left_eV_per_angstrom": 0.075, "dopants": {"In": {"effective_coordination_number": 4.6, "oxygen_bond_angstrom": 2.124, "share_of_its_oxygens_on_Si": 0.18, "share_of_its_oxygens_on_Hf": 0.71}, "Nd": {"effective_coordination_number": 5.53, "oxygen_bond_angstrom": 2.391, "share_of_its_oxygens_on_Si": 0.33, "share_of_its_oxygens_on_Hf": 0.62}}, "Si_O_Si_bridges": 45, "oxygens_on_one_Si": 6, "O_O_bonds": 0}, "structure_from_the_learned_potentials": {"cell_angstrom": [10.5, 10.5, 29.0], "elements": "O Si O Si O O O O O O Si O Si O O O O Si O Si O O O Si O O Si O O O O Si Si Si O O Si O Si O O O O O O O Si Si Si O Si O Si Si O Si O O O O Si O Si Si O O O O O O Si O O Hf O O O O O O O Hf O O Hf O O Hf Hf Hf Hf O O O O O Hf O O O O O Hf O Hf Hf Hf O Hf O Hf Hf O O O Hf O Hf Hf O O O O Hf O O O O O O Hf O O Hf O O Hf O O Hf Hf O O O O In O O O Nd O O O Nd O O O Nd Nd In O In O In", "tags": "10001100010110110101101110011001111100011100111000100111100001000000010011211212221112221112221121211221212112211211211221221222211222112112221111111111111111111111", "positions_angstrom": [[1.41, 3.124, 10.216], [8.499, 0.38, 6.316], [6.005, 5.307, 7.909], [9.253, 5.872, 6.851], [6.806, 2.265, 12.007], [6.882, 3.713, 9.887], [2.183, 1.842, 8.097], [8.112, 10.235, 7.76], [0.698, 2.908, 6.177], [6.968, 8.754, 9.094], [9.8, 2.844, 7.024], [7.883, 4.77, 12.193], [0.957, 1.884, 9.279], [5.594, 0.103, 7.29], [2.824, 4.559, 11.779], [8.427, 0.338, 11.156], [1.512, 9.627, 7.766], [4.45, 10.149, 12.772], [10.091, 1.973, 8.36], [8.266, 7.739, 9.315], [4.341, 4.315, 9.56], [7.318, 10.379, 5.304], [6.322, 0.791, 9.76], [4.095, 5.018, 10.98], [5.998, 10.215, 12.186], [7.854, 5.862, 6.019], [1.434, 7.113, 6.002], [10.436, 9.566, 12.277], [2.893, 8.542, 9.664], [1.994, 0.681, 5.737], [9.397, 4.352, 7.39], [10.331, 8.151, 11.506], [9.953, 0.552, 11.73], [1.4, 3.778, 11.712], [9.321, 7.207, 12.449], [3.928, 1.141, 12.647], [5.011, 2.874, 6.102], [5.503, 6.865, 5.801], [4.252, 7.87, 5.809], [7.698, 6.65, 10.411], [1.341, 7.508, 11.479], [0.485, 0.812, 10.449], [9.069, 6.907, 8.115], [4.816, 9.271, 5.093], [9.591, 8.366, 10.089], [3.944, 6.646, 11.11], [6.763, 3.799, 11.5], [2.5, 8.381, 8.158], [2.096, 2.129, 6.493], [8.59, 2.023, 6.294], [2.874, 7.895, 11.105], [5.71, 4.23, 5.52], [5.738, 3.947, 8.785], [7.861, 6.464, 12.011], [6.616, 6.798, 18.558], [6.89, 0.759, 11.309], [0.124, 4.688, 11.921], [1.685, 7.072, 7.622], [0.053, 6.23, 5.884], [9.991, 10.393, 6.01], [1.025, 9.971, 6.236], [5.379, 4.592, 11.913], [6.66, 10.376, 8.472], [6.28, 5.552, 6.308], [3.852, 8.416, 7.276], [5.303, 1.534, 5.22], [3.381, 3.003, 6.067], [5.571, 2.79, 7.646], [1.128, 8.597, 5.407], [9.844, 1.532, 12.987], [5.718, 0.02, 5.667], [2.946, 6.941, 5.316], [2.283, 0.701, 15.163], [9.974, 3.425, 17.263], [6.343, 9.048, 22.087], [3.429, 7.886, 19.187], [9.595, 7.8, 19.43], [6.34, 3.801, 22.088], [9.618, 2.768, 19.133], [8.093, 3.475, 23.899], [8.093, 8.726, 23.9], [4.591, 4.915, 22.382], [4.442, 9.48, 14.273], [1.113, 10.413, 20.146], [9.874, 0.919, 19.625], [9.842, 9.049, 22.083], [1.099, 1.032, 23.847], [8.091, 10.164, 22.374], [2.76, 1.528, 17.035], [2.892, 9.903, 19.374], [7.682, 6.098, 16.655], [9.845, 1.074, 21.892], [4.593, 1.032, 23.846], [2.839, 3.802, 22.089], [6.525, 10.142, 18.07], [0.6, 4.446, 15.786], [4.593, 10.163, 22.374], [1.377, 6.081, 18.097], [1.09, 3.473, 23.907], [0.614, 8.814, 15.152], [8.232, 9.876, 14.715], [6.342, 6.325, 21.897], [2.841, 7.579, 23.478], [8.143, 5.024, 20.266], [2.841, 2.326, 23.474], [2.201, 5.411, 16.45], [9.842, 2.328, 23.475], [3.931, 5.732, 17.755], [2.593, 9.151, 15.632], [1.088, 8.726, 23.901], [1.092, 4.913, 22.381], [9.87, 5.951, 19.642], [0.827, 1.934, 17.234], [2.844, 1.079, 21.886], [8.052, 0.064, 20.19], [2.83, 6.004, 19.644], [4.588, 3.473, 23.902], [6.383, 4.677, 19.446], [4.947, 7.439, 17.69], [9.845, 3.798, 22.088], [8.085, 1.036, 23.844], [1.124, 5.135, 20.314], [1.098, 6.285, 23.85], [1.091, 10.165, 22.373], [4.541, 5.043, 20.205], [2.846, 6.329, 21.894], [2.84, 9.053, 22.092], [9.842, 6.324, 21.897], [8.094, 6.284, 23.852], [4.43, 9.066, 16.716], [6.095, 0.802, 19.689], [6.34, 1.075, 21.888], [4.593, 8.722, 23.9], [6.343, 7.576, 23.479], [9.475, 0.07, 17.873], [3.819, 1.062, 18.638], [9.842, 7.581, 23.476], [6.151, 2.714, 19.337], [2.125, 9.932, 17.45], [6.34, 2.327, 23.472], [8.094, 4.914, 22.379], [4.592, 6.282, 23.856], [2.912, 3.548, 17.112], [4.691, 10.02, 20.325], [5.772, 6.63, 15.942], [4.912, 3.836, 16.512], [4.623, 1.856, 15.802], [8.158, 8.031, 16.65], [2.829, 7.09, 15.414], [9.723, 3.888, 13.833], [8.918, 2.623, 15.853], [1.527, 2.926, 13.108], [6.721, 7.059, 12.928], [6.236, 10.348, 15.77], [8.663, 5.974, 14.909], [9.192, 5.286, 17.797], [6.621, 4.413, 17.384], [4.719, 6.607, 13.921], [10.161, 0.52, 15.488], [9.189, 8.016, 14.713], [3.891, 4.453, 14.754], [8.254, 8.976, 18.505], [3.532, 8.975, 12.077], [3.278, 2.434, 14.069]]}, "structure_after_r2SCAN": {"cell_angstrom": [10.5, 10.5, 29.0], "elements": "O Si O Si O O O O O O Si O Si O O O O Si O Si O O O Si O O Si O O O O Si Si Si O O Si O Si O O O O O O O Si Si Si O Si O Si Si O Si O O O O Si O Si Si O O O O O O Si O O Hf O O O O O O O Hf O O Hf O O Hf Hf Hf Hf O O O O O Hf O O O O O Hf O Hf Hf Hf O Hf O Hf Hf O O O Hf O Hf Hf O O O O Hf O O O O O O Hf O O Hf O O Hf O O Hf Hf O O O O In O O O Nd O O O Nd O O O Nd Nd In O In O In", "tags": "10001100010110110101101110011001111100011100111000100111100001000000010011211212221112221112221121211221212112211211211221221222211222112112221111111111111111111111", "positions_angstrom": [[1.449, 3.099, 10.213], [8.499, 0.38, 6.316], [6.005, 5.307, 7.909], [9.253, 5.872, 6.851], [6.867, 2.206, 11.978], [6.905, 3.684, 9.853], [2.183, 1.842, 8.097], [8.112, 10.235, 7.76], [0.698, 2.908, 6.177], [6.986, 8.747, 9.101], [9.8, 2.844, 7.024], [7.991, 4.667, 12.148], [0.968, 1.873, 9.28], [5.594, 0.103, 7.29], [2.906, 4.478, 11.817], [8.5, 0.311, 11.095], [1.512, 9.627, 7.766], [4.586, 9.999, 12.728], [10.091, 1.973, 8.36], [8.274, 7.718, 9.338], [4.347, 4.278, 9.561], [7.318, 10.379, 5.304], [6.347, 0.795, 9.748], [4.143, 4.965, 10.992], [6.124, 10.086, 12.113], [7.854, 5.862, 6.019], [1.434, 7.113, 6.002], [10.514, 9.492, 12.231], [2.918, 8.483, 9.654], [1.994, 0.681, 5.737], [9.397, 4.352, 7.39], [10.386, 8.071, 11.485], [10.016, 0.472, 11.709], [1.486, 3.688, 11.741], [9.406, 7.111, 12.422], [4.078, 0.996, 12.599], [5.011, 2.874, 6.102], [5.503, 6.865, 5.801], [4.252, 7.87, 5.809], [7.724, 6.615, 10.426], [1.389, 7.423, 11.441], [0.528, 0.774, 10.422], [9.069, 6.907, 8.115], [4.816, 9.271, 5.093], [9.619, 8.319, 10.086], [3.989, 6.584, 11.106], [6.838, 3.74, 11.472], [2.5, 8.381, 8.158], [2.096, 2.129, 6.493], [8.59, 2.023, 6.294], [2.919, 7.829, 11.097], [5.71, 4.23, 5.52], [5.738, 3.947, 8.785], [7.953, 6.363, 12.019], [6.828, 6.348, 18.47], [6.959, 0.702, 11.28], [0.229, 4.606, 11.989], [1.685, 7.072, 7.622], [0.053, 6.23, 5.884], [9.991, 10.393, 6.01], [1.025, 9.971, 6.236], [5.46, 4.55, 11.891], [6.66, 10.376, 8.472], [6.28, 5.552, 6.308], [3.852, 8.416, 7.276], [5.303, 1.534, 5.22], [3.381, 3.003, 6.067], [5.571, 2.79, 7.646], [1.128, 8.597, 5.407], [9.906, 1.402, 12.999], [5.718, 0.02, 5.667], [2.946, 6.941, 5.316], [2.438, 0.387, 15.073], [10.23, 3.052, 17.206], [6.602, 8.574, 21.978], [3.67, 7.478, 19.085], [9.784, 7.381, 19.321], [6.599, 3.327, 21.979], [9.903, 2.359, 19.068], [8.352, 3.001, 23.79], [8.351, 8.253, 23.791], [4.849, 4.442, 22.273], [4.637, 9.258, 14.183], [1.355, 9.968, 20.046], [10.14, 0.508, 19.536], [10.1, 8.576, 21.975], [1.358, 0.559, 23.738], [8.35, 9.69, 22.265], [2.994, 1.164, 16.968], [3.153, 9.515, 19.305], [7.904, 5.678, 16.598], [10.103, 0.601, 21.784], [4.852, 0.559, 23.737], [3.098, 3.328, 21.98], [6.767, 9.802, 17.945], [0.801, 4.106, 15.69], [4.852, 9.689, 22.266], [1.592, 5.71, 17.999], [1.349, 2.999, 23.798], [0.796, 8.529, 15.073], [8.432, 9.617, 14.746], [6.601, 5.852, 21.788], [3.1, 7.105, 23.37], [8.408, 4.576, 20.165], [3.1, 1.852, 23.365], [2.397, 5.078, 16.35], [10.101, 1.855, 23.366], [4.141, 5.338, 17.638], [2.778, 8.831, 15.525], [1.346, 8.252, 23.792], [1.35, 4.44, 22.272], [10.114, 5.55, 19.569], [1.06, 1.55, 17.133], [3.103, 0.605, 21.778], [8.313, -0.363, 20.073], [3.079, 5.586, 19.564], [4.846, 2.999, 23.794], [6.635, 4.262, 19.375], [5.178, 7.04, 17.614], [10.104, 3.324, 21.979], [8.344, 0.562, 23.735], [1.383, 4.697, 20.199], [1.357, 5.812, 23.742], [1.349, 9.692, 22.264], [4.768, 4.594, 20.091], [3.105, 5.855, 21.785], [3.099, 8.58, 21.983], [10.1, 5.851, 21.788], [8.352, 5.811, 23.743], [4.691, 8.625, 16.56], [6.356, 0.4, 19.608], [6.599, 0.602, 21.779], [4.852, 8.249, 23.791], [6.602, 7.103, 23.37], [9.766, -0.311, 17.746], [4.013, 0.708, 18.595], [10.101, 7.107, 23.367], [6.413, 2.3, 19.258], [2.422, 9.548, 17.356], [6.599, 1.854, 23.363], [8.352, 4.441, 22.27], [4.851, 5.809, 23.747], [3.092, 3.183, 16.951], [4.966, 9.583, 20.206], [5.976, 6.135, 15.869], [5.118, 3.507, 16.444], [4.844, 1.497, 15.746], [8.281, 7.632, 16.575], [2.995, 6.765, 15.288], [9.867, 3.666, 13.851], [9.159, 2.307, 15.79], [1.633, 2.749, 13.068], [6.845, 6.93, 12.983], [6.376, 10.045, 15.709], [8.86, 5.642, 14.828], [9.423, 4.896, 17.715], [6.866, 3.978, 17.31], [4.888, 6.261, 13.937], [10.364, 0.24, 15.418], [9.347, 7.739, 14.715], [4.126, 4.134, 14.666], [8.52, 8.631, 18.369], [3.561, 8.933, 12.032], [3.366, 2.188, 14.055]]}, "notes_on_the_results": {"known_limit": "Where our DFT code holds a lanthanide's 4f shell in the core, it uses pslibrary's PAW files with an added f projector. That projector was set by agreement with VASP, so a repeat in VASP isn't wholly independent. "}, "run_times": ["melt and quench of 2 cells with the learned potential PET-MAD, 64 runs (164 atoms): 2,757 to 4,960 s each on 4 vCPUs (AMD EPYC, Intel Xeon).", "r²SCAN relaxation in our DFT code, 127 runs (164 atoms): 118 to 1,465 s each on 16 vCPUs (AMD EPYC, Intel Xeon).", "HSE06 single point in our DFT code, 4 runs (164 atoms): 840 to 1,235 s each on 16 vCPUs (Intel Xeon)."]}